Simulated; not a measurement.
{"formula": "Y5In2Te2", "space_group": "Cmce", "property": "relaxed structure and formation energy", "method": {"name": "r²SCAN+rVV10", "program": "dft", "known_error": "On compounds with a large volume per atom in our tests, it missed measured formation enthalpies by 0.06 eV per atom and volumes by 1.7% on average. Its competing phases and elements may have used any of our builds. Put on one zero, their energies agreed within 0.13 meV per atom in nine of ten, but about one magnetic run in fifty ended in another state."}, "notes": ["A learned potential took the relaxation's first steps, and DFT finished it. No distortion of lower symmetry was looked for, except any that an order of spins or orbitals brings, so the crystal may be unstable against one.", "The values with spin–orbit coupling rest on a further run, with no atom moved and the spins started along c. All the others leave it out.", "The hull is built from a list of measured and predicted phases of these elements, in the same method. Most of those were relaxed by a learned potential and then loosely by DFT, which in a few left the potential's cell as it was.", "In our tests the cohesive energies of 22 transition metals missed by 0.4 eV per atom on average, and a compound carries its elements' errors in proportion.", "The states at the Fermi level are averaged over about 0.1 eV.", "A label such as Y1 counts that element's sites, in the structure's order.", "The formation energy is relative to hcp Y (ferromagnetic in r²SCAN+rVV10, unlike the real metal; the moments lower that metal by about 40 meV per Y atom), fcc In and trigonal Te.", "Our list of phases has no other structure of this formula, so none was compared.", "r²SCAN+rVV10 can give a metal moments that are too large, or that the real one lacks, and can choose the wrong order."], "values": {"formation_energy_eV_per_atom": -1.048, "energy_above_hull_meV_per_atom": 0, "cohesive_energy_eV_per_atom": 4.61, "band_gap_eV": 0.0, "states_at_fermi_level_per_eV_per_atom": 0.41, "unenhanced_sommerfeld_coefficient_mJ_per_K2_per_mol_of_atoms": 0.97, "density_g_per_cm3": 6.08, "volume_Å3_per_atom": 28.22, "magnetic_order": "ferromagnetic", "kind_of_order_is_decided_in_this_method": true, "net_moment_μB_per_formula_unit": 3.0, "formation_energy_with_spin_orbit_eV_per_atom": -1.047, "band_gap_with_spin_orbit_eV": 0.0, "states_at_fermi_level_with_spin_orbit_per_eV_per_atom": 0.42, "dimensions_of_bonding": 3, "is_polar": false, "nearest_neighbours_Å": {"In–In": 2.94, "Y–In": 3.12, "Y–Te": 3.14}, "neighbours": {"Y1": "2 Te at 3.14 Å, 4 In (2 at 3.19 and 2 at 3.20 Å) and 8 Y at 3.66 Å", "Y2": "3 In (1 at 3.12, 1 at 3.19 and 1 at 3.20 Å), 3 Te (1 at 3.15 and 2 at 3.20 Å) and 4 Y (2 at 3.66, 1 at 3.80 and 1 at 3.87 Å)", "In": "1 In at 2.94 Å and 8 Y (2 at 3.12, 3 at 3.19 and 3 at 3.20 Å)", "Te": "7 Y (1 at 3.14, 2 at 3.15 and 4 at 3.20 Å)"}, "lowest_mixture_of_other_formulas": [{"formula": "Y5InTe4", "space_group": "I4/m", "share_of_atoms": 0.505, "formation_energy_eV_per_atom": -1.409, "structure_is_from": "Alexandria"}, {"formula": "Y3In2", "space_group": "I4/mcm", "share_of_atoms": 0.404, "formation_energy_eV_per_atom": -0.598, "structure_is_by_analogy": true}, {"formula": "Y6InTe2", "space_group": "Pnma", "share_of_atoms": 0.091, "formation_energy_eV_per_atom": -0.895, "structure_is_by_analogy": true}], "energy_above_that_mixture_meV_per_atom": -14}, "structure": {"cell": {"a": 15.413, "b": 8.122, "c": 8.115}, "sites": [["Y", "4a", 0, 0, 0], ["Y", "16g", 0.1346, 0.1686, 0.3318], ["In", "8f", 0, 0.1286, 0.6277], ["Te", "8d", 0.2037, 0, 0]], "relaxed_in": "r²SCAN+rVV10", "before_relaxation": {"source": "a calculated one from the Alexandria database", "space_group": "Cmce", "cell": {"a": 15.639, "b": 8.096, "c": 8.112}, "sites": [["Y", "4a", 0, 0, 0], ["Y", "16g", 0.136, 0.1686, 0.3334], ["In", "8f", 0, 0.1303, 0.6284], ["Te", "8d", 0.2026, 0, 0]]}}, "notes_on_the_results": {"notes": ["Through its 2 Te, Y1 shares corners with 12 Y (Y–Te–Y 71 to 142°). Through its 3 Te, Y2 shares edges with 2 Y, and corners with 14 Y (Y–Te–Y 71 to 144°). That count leaves out In.", "The relaxed crystal is itself among the listed phases, one from Alexandria."]}, "run_times": {"relaxation_and_ground_state": ["The learned potential PET-MAD, first guess at the structure, which DFT may not use (18 atoms): 11 s on 4 vCPUs (Intel Xeon).", "r²SCAN+rVV10 single point (18 atoms, 16 k-points, spin-polarised): 28 s on 4 vCPUs (AMD EPYC).", "r²SCAN+rVV10 single point, 15 runs: from 8 s (18 atoms, 72 k-points, light settings) to 67 s (36 atoms, 48 k-points, spin-polarised, light settings) on 16 vCPUs (AMD EPYC), summing to 8.4 min.", "r²SCAN+rVV10 relaxation, 3 runs (spin-polarised, 5 steps): from 41 s (18 atoms, 90 k-points) to 75 s (36 atoms, 48 k-points) on 16 vCPUs (AMD EPYC), summing to 2.7 min.", "r²SCAN+rVV10 single point (18 atoms, 72 k-points, spin-polarised, light settings): 75 s on 16 vCPUs (AMD EPYC).", "r²SCAN+rVV10 single point with band energies, 3 runs (18 atoms, 200 k-points, spin-polarised): from 45 s (bands at 17 k-points) to 85 s (bands at 100 k-points) on 16 vCPUs (AMD EPYC), summing to 3.5 min.", "r²SCAN+rVV10 single point with density of states (18 atoms, 36 k-points, 288-point k-mesh for the density of states, spin-polarised): 37 s on 16 vCPUs (AMD EPYC).", "r²SCAN+rVV10+SOC single point with density of states (18 atoms, 36 k-points, 288-point k-mesh for the density of states): 87 s on 16 vCPUs (AMD EPYC).", "Together these used 4.8 vCPU-hours."]}}